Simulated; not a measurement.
{"formula": "Sr3SiO", "space_group": "Pnma", "property": "infrared spectrum", "method": {"name": "r²SCAN+rVV10, from the harmonic vibrations at Γ and the Born charges, with the response to a field in r²SCAN", "program": "dft", "known_error": "In our tests of r²SCAN on 200 measured infrared and Raman lines of 41 crystals, half of the frequencies were within 1.6% and nine in ten within 7%, soft ones worst, but no intensity was compared with a measurement."}, "notes": ["By symmetry, the optical modes are 7Ag + 5B1g + 7B2g + 5B3g, seen in Raman spectra alone; 9B1u + 7B2u + 9B3u, seen in infrared spectra alone; and 8Au, seen in neither.", "The lines are at their harmonic, transverse frequencies. Stability away from Γ wasn't calculated. Only some are described one by one, mostly the strongest. Intensities are areas, averaged over directions and for a mole of the formula as it's written. A relative one has the largest as 100, and is null where symmetry forbids the line. Brackets give the direction of the field that is absorbed. Only the main shares of the kinetic energy are given. A line with no motion named may still stretch bonds."], "caution": "Some of these results are doubtful; see the notes after them.", "structure": {"cell": {"a": 7.099, "b": 10.044, "c": 7.103}, "sites": [["Sr", "4c", 0.0069, 0.25, 0.0559], ["Sr", "8d", 0.2235, 0.0289, 0.7233], ["Si", "4c", 0.4811, 0.25, -0.004], ["O", "4a", 0, 0, 0]], "relaxed_in": "r²SCAN+rVV10", "starting_structure": "a measured one from the Crystallography Open Database"}, "values": {"infrared_active_lines": 25, "strongest_line_cm-1": 144, "its_intensity_km_per_mol": 628, "total_intensity_km_per_mol": 3842, "highest_polar_longitudinal_frequency_cm-1": 374, "lines": [{"frequency_cm-1": 33, "symmetry": "B2g", "relative_intensity": null, "raman_active": true, "kinetic_energy": "Sr 100%"}, {"frequency_cm-1": 144, "symmetry": "B3u (∥ a)", "relative_intensity": 100, "raman_active": false, "kinetic_energy": "Si 72%, Sr 27%"}, {"frequency_cm-1": 150, "symmetry": "B2u (∥ b)", "relative_intensity": 30, "raman_active": false, "kinetic_energy": "Sr 79%, Si 19%"}, {"frequency_cm-1": 161, "symmetry": "B1u (∥ c)", "relative_intensity": 66, "raman_active": false, "kinetic_energy": "Si 75%, Sr 22%"}, {"frequency_cm-1": 165, "symmetry": "B2u (∥ b)", "relative_intensity": 90, "raman_active": false, "kinetic_energy": "Si 61%, Sr 38%"}, {"frequency_cm-1": 203, "symmetry": "B1u (∥ c)", "relative_intensity": 47, "raman_active": false, "kinetic_energy": "Si 85%"}, {"frequency_cm-1": 273, "symmetry": "B2u (∥ b)", "relative_intensity": 52, "raman_active": false, "kinetic_energy": "O 95%", "motion": "stretches Sr–O"}, {"frequency_cm-1": 277, "symmetry": "B1u (∥ c)", "relative_intensity": 73, "raman_active": false, "kinetic_energy": "O 94%", "motion": "stretches Sr–O"}, {"frequency_cm-1": 277, "symmetry": "B3u (∥ a)", "relative_intensity": 78, "raman_active": false, "kinetic_energy": "O 93%", "motion": "stretches Sr–O"}, {"frequency_cm-1": 374, "symmetry": "B3u (∥ a)", "relative_intensity": 0, "raman_active": false, "kinetic_energy": "O 96%", "motion": "stretches Sr–O"}], "all_absorbing_lines_cm-1": [66, 77, 88, 90, 104, 104, 125, 144, 150, 161, 165, 167, 168, 171, 203, 212, 273, 277, 277, 282, 342, 347, 348, 350, 374], "their_relative_intensities": [1, 0, 4, 1, 0, 7, 0, 100, 30, 66, 90, 6, 3, 8, 47, 12, 52, 73, 78, 23, 2, 2, 2, 5, 0]}, "ground_state": {"method": "r²SCAN+rVV10", "program": "dft", "energy_above_hull_meV_per_atom": 0, "magnetic_order": "none"}, "notes_on_the_results": {"notes": ["The second strongest line, at 165 cm⁻¹, is 90% as strong as the strongest, so a small error could make them change places.", "The Born charges, as means over directions and each element's atoms, are 2.32 for Sr, −3.89 for Si and −3.06 for O.", "The remaining notes are on the crystal's structure and ground state.", "In r²SCAN+rVV10, a gap as narrow as this crystal's is often half the real one, or less."]}, "run_times": {"this_property": ["r²SCAN+rVV10 finite-difference Γ-point phonons with their ground state (20 atoms, 72 k-points): 32 min on 16 vCPUs (Intel Xeon).", "r²SCAN DFPT permittivity and Born charges with their ground state (20 atoms, 72 k-points, 480-point k-mesh for the field's response in a reduced basis): 20 min on 16 vCPUs (AMD EPYC).", "r²SCAN DFPT permittivity and Born charges with their ground state (20 atoms, 294 k-points, 1,960-point k-mesh for the field's response in a reduced basis): 18 min on 32 vCPUs (AMD EPYC).", "Together these used 24 vCPU-hours."]}}